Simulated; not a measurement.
{"formula": "Ag3VSe4", "space_group": "Pmn2_1", "property": "band gap", "method": {"name": "HSE06, without phonons or spin–orbit coupling, but for the values that name the coupling", "program": "dft", "known_error": "In our tests on nine compounds of Cu with an early transition metal, HSE06 was usually too wide, by 0.3 eV on average, and in two such oxides of Ag it was within 0.25."}, "notes": ["Coordinates of k are in the reciprocal axes of the conventional cell."], "structure": {"cell": {"a": 7.985, "b": 7.068, "c": 7.009}, "sites": [["Ag", "2a", 0, 0.1456, 0], ["Ag", "4b", 0.2518, 0.3169, 0.489], ["V", "2a", 0, 0.8207, 0.5173], ["Se", "2a", 0, 0.1245, 0.6302], ["Se", "2a", 0, 0.8242, 0.1932], ["Se", "4b", 0.2367, 0.6658, 0.6216]], "relaxed_in": "r²SCAN+rVV10", "starting_structure": "a calculated one from the Alexandria database"}, "values": {"band_gap_eV": 1.03, "gap_type": "indirect", "valence_top_at": "zone-boundary point k = (0, 0.5, 0)", "conduction_bottom_at": "zone-boundary point k = (0.5, 0.5, 0.5)", "least_direct_gap_eV": 1.28, "least_direct_gap_at": "zone-boundary point k = (0, 0.5, 0)", "band_gap_with_spin_orbit_eV": 1.02}, "ground_state": {"method": "r²SCAN+rVV10", "program": "dft", "energy_above_hull_meV_per_atom": 59, "band_gap_eV": 0.52, "magnetic_order": "none"}, "notes_on_the_results": {"notes": ["The gap with spin–orbit coupling is HSE06's, less the 0.01 eV that the coupling takes from the gap in r²SCAN on this structure."]}, "run_times": {"this_property": ["HSE06 single point with band energies (16 atoms, 54 k-points, bands at 7 k-points): 29 s on 32 vCPUs (AMD EPYC).", "r²SCAN single point, 2 runs (16 atoms): 51 s (36 k-points) and 81 s (96 k-points) on 4 vCPUs (Intel Xeon).", "r²SCAN single point with band energies, 2 runs (16 atoms, 72 k-points): 18 s (bands at 94 k-points) and 54 s (bands at 35 k-points) on 16 vCPUs.", "r²SCAN+SOC single point with band energies (16 atoms, 36 k-points, with a search for the band edges over many further k-points): 90 s on 16 vCPUs (AMD EPYC).", "Together these used 67 vCPU-minutes.", "Of these, the runs added for a study of the band edges with spin–orbit coupling (methods run: r²SCAN, r²SCAN+SOC) used 52 vCPU-minutes.", "A calculation may also rest on runs that weren't added for it."]}}